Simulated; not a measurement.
{"defect": "interstitial C", "place": "5.4 Å into the 4H-SiC from interface 2, the C face, (000-1), of 4H-SiC under nitrided SiO₂", "stack": "nitrided SiO₂ on the polar faces of 4H-SiC", "series": ["interstitial C in a stack of nitrided SiO₂ on the polar faces of 4H-SiC, by its depth at interface 2, the C face, (000-1), of 4H-SiC under nitrided SiO₂"], "model": "The clean cell has 283 atoms and is 11.1 × 11.1 Å in the plane. It repeats 15 Å of 4H-SiC and 12 Å of amorphous SiO₂, with no vacuum. In the plane the 4H-SiC has r²SCAN's lattice constant (a = 3.078 Å). The film is one small, fully bonded network of about 2.3 g/cm³, which stands in for the glass. It has five N atoms near interface 1, but its band edges and permittivity are taken as the pure oxide's. Interface 1 has six Si–O and five Si–N bonds to the film, with one C adatom on three Si. Interface 2 has three C–Si and three C–O bonds to the film, with eight threefold N atoms in place of C. The cell is one of 48 networks that were annealed by switching bonds under a model of springs, with three H atoms on chosen sorts of site. The learned potential PET-MAD relaxed the lowest, and r²SCAN chose among eight for a low energy, a clean gap, a small field in the channel and a usual density. The cell was aged until 47 anneals and pushes with PET-MAD proposed nothing that r²SCAN put 0.01 eV lower. r²SCAN then relaxed its atoms and its period. A real interface has many local structures, and this is only one.", "method": "Plane-wave PAW DFT in our DFT code, with waves that fade out about a cutoff of 510 eV and end at 561, the one k-point (¼, ¼, ¼) and 0.01 eV of Gaussian smearing. The meta-GGA r²SCAN and the screened hybrid HSE06 each relaxed all the atoms, at a fixed lattice. The learned potential PET-MAD, which knows no charge, relaxed 70 starts near this site and proposed 30 forms. Rough neutral single points, and then the relaxed states' orbitals, suggested which charges could be stable with the Fermi level between about -0.2 and 3.4 eV on HSE06's scale below. No charge past ±4 was tried, nor past ±2 in a cell that differs from the clean one only by an O atom or an added H. r²SCAN relaxed the likeliest forms, and some that were built by rule, with the charge +4, +3, +2, +1, 0, −1 or −2. In each charge that it held, it also relaxed any new form among the lowest two that another learned potential found from those forms and 32 or more distortions. That search had two rounds, whose starts and forms are counted together, repeats included. The second had more and other distortions, and handed up to twice as many forms to r²SCAN. HSE06 relaxed the lowest of them and further starts, with the charge +2, +1, 0, −1 or −2. Each charge's lowest state was then solved again, in every functional, with a free spin and a search for lower electronic states. A charge counts only if it stays at the defect. Its periodic images are removed by this study's own solution of Komsa and Pasquarello's model, with a Gaussian charge and a fitted dipole between layers of calculated permittivity, lined up at the far atoms. As a check, HSE06 relaxed each state again in a cell of twice the area, without that search. A layer's band edges are calculated apart, in the same functional on a k-mesh, and lined up by the potential at its inner atoms. They are the bulk material's, and lack a thin layer's confinement, though a monolayer's are those of the lone sheet. A crystal's have r²SCAN's shift from spin–orbit coupling, which nothing else has, and a glass's lie in the tails of its bands. No energy has vibrations or temperature.", "known_errors": "Against 10 measured levels of dangling bonds at Si and SiC under SiO₂, HSE06 was 0.58 eV off on average (28% of the gap). That failed our check, as it did no better between like cases than predicting no change. On Si its +1/0 levels were on average 0.31 eV too low (28%), and its 0/−1 levels 0.13 eV too high (12%). On SiC those of a C adatom over a second-layer C, which may not be the measured centre, were 2.01 eV too high (62%). On the hollow site, which was tried afterwards, its +1/0 level was 0.43 eV too low (13%), and its 0/−1 level 0.92 eV too high (28%). Against 46 measured levels of main-group defects in bulk crystals, placed in the middle of such stacks' channels, HSE06 gave a value for 43, and was 0.13 eV off on average (7% of the gap). That missed our marks, but beat predicting no change between like cases. Against 24 measured levels of transition metals placed likewise, HSE06 was 0.18 eV off on average (13% of the gap). That passed our check. Against 9 measured levels in insulators, which are less surely assigned, HSE06 gave a value for 7, and was 0.54 eV off on average (8% of the insulator's calculated gap), mostly too low. That missed our marks, but beat predicting no change between like cases. Against 36 measured valence offsets at insulators, HSE06 was 0.73 eV off on average (36% of their size), mostly too low. That missed our marks, but beat predicting no change between like cases. HSE06's isotropic hyperfine couplings were a median of 22% from 9 measured ones. That missed our marks, but beat predicting no change between like cases. A 4×4 k-mesh moved r²SCAN's formation energies of seven defects by up to 0.03 eV (about 1%) in a stack on Si that is 12 Å wide, and a Si vacancy's by 0.18 eV (about 5%) in one of 11 Å. The search for forms had one round unless the method says two, and it can miss a lower one, above all in a glass. After one round, a harder search put some charge over 0.1 eV lower in r²SCAN in 18 of 70 random defects, by 0.55 eV on average (19% of those formation energies) and up to 1.3. After two, a third round did so in 8 of 50 others, by 0.47 eV on average (23% of those formation energies) and up to 1.0. A state with fewer than two unpaired electrons had our DFT code's light search for lower electronic states, and its standard one lowered none of 180 such states. In 139 defects, VASP's r²SCAN levels on the same structures differed by 0.02 eV on average (0.8% of the first layer's HSE06 gap).", "notes": ["In HSE06's charge −2 the added atom has displaced one of the stack's own, which leaves C70 as the interstitial. ", "In charge −2 it lies 4.1 Å into the 4H-SiC from interface 2, the C face, (000-1), of 4H-SiC under nitrided SiO₂."], "conventions": "Edges, levels and orbitals count from each functional's own valence edge of 4H-SiC, where that layer comes nearest to the defect. A formation energy has the Fermi level there, and exchanges atoms with graphite. A solid element has its r²SCAN structure, a dense k-mesh, and no spin unless it's Cr, Mn, Fe, Co or Ni. Atoms keep their numbers in the clean stack. The near atoms' places count from the defect's centre, with z across the layers. Each is at its periodic image nearest that, so a bond may cross the cell's edge. An IAO charge is an atom's charge in our DFT code's intrinsic atomic orbitals. A distortion includes any shift of whole layers against each other, which so small a cell can exaggerate.", "band_edges_eV": {"HSE06": {"4H-SiC": {"valence": 0.0, "conduction": 3.13}, "amorphous SiO₂": {"valence": -2.33, "conduction": 5.14}}, "HISS": {"4H-SiC": {"valence": 0.0, "conduction": 3.67}, "amorphous SiO₂": {"valence": -2.68, "conduction": 5.86}}, "TASK": {"4H-SiC": {"valence": 0.0, "conduction": 2.96}, "amorphous SiO₂": {"valence": -2.17, "conduction": 6.33}}, "r²SCAN": {"4H-SiC": {"valence": 0.0, "conduction": 2.6}, "amorphous SiO₂": {"valence": -1.9, "conduction": 4.46}}, "G₀W₀ from HSE06, in the bulk crystal, on HSE06's scale, with no like correction to the defect's levels": {"known_error": "G₀W₀'s edges aren't shown to be better than the hybrids'. It has no vertex terms or vibrations, its gap of Si is 1.41 eV, or 26% over the 1.12 measured at room temperature, and a start from r²SCAN made seven crystals' gaps 6 to 15% narrower.", "4H-SiC": {"valence": -0.68, "conduction": 3.01}}}, "lowest held charges as the Fermi level rises through the gap of 4H-SiC": {"HSE06": ["+2", "+1", "0", "−1", "−2"], "HISS": ["+2", "+1", "0", "−1", "−2"], "TASK": ["+2", "+1", "0", "−1", "−2"], "r²SCAN": ["+2", "+1", "0", "−1", "−2"]}, "charge_transition_levels": [{"charges": "+2/+1", "eV": {"HSE06": 0.74, "HISS": 0.88, "TASK": 0.61, "r²SCAN": 0.42}, "against 4H-SiC": {"in the gap": ["HSE06", "HISS", "TASK", "r²SCAN"]}, "in_HSE06": {"both_charges_can_be_the_lowest": true, "mass_weighted_distortion_angstrom_root_u": 1.2, "from the edges of 4H-SiC, eV": {"over_valence": 0.74, "under_conduction": 2.39}, "from the edges of amorphous SiO₂, eV": {"over_valence": 3.08, "under_conduction": 4.39}, "at the fixed atoms of charge +2": {"vertical_level_eV": 1.28, "relaxation_energy_eV": 0.54}, "at the fixed atoms of charge +1": {"vertical_level_eV": 0.21, "relaxation_energy_eV": 0.54}, "eV in a cell of twice the area": 0.72}}, {"charges": "+1/0", "eV": {"HSE06": 1.49, "HISS": 1.66, "TASK": 1.28, "r²SCAN": 1.11}, "against 4H-SiC": {"in the gap": ["HSE06", "HISS", "TASK", "r²SCAN"]}, "in_HSE06": {"both_charges_can_be_the_lowest": true, "mass_weighted_distortion_angstrom_root_u": 1.2, "from the edges of 4H-SiC, eV": {"over_valence": 1.49, "under_conduction": 1.64}, "from the edges of amorphous SiO₂, eV": {"over_valence": 3.82, "under_conduction": 3.65}, "at the fixed atoms of charge +1": {"vertical_level_eV": 2.02, "relaxation_energy_eV": 0.53}, "at the fixed atoms of charge 0": {"vertical_level_eV": 1.01, "relaxation_energy_eV": 0.48}, "eV in a cell of twice the area": 1.49}}, {"charges": "0/−1", "eV": {"HSE06": 2.7, "HISS": 3.17, "TASK": 2.48, "r²SCAN": 2.39}, "against 4H-SiC": {"in the gap": ["HSE06", "HISS", "TASK", "r²SCAN"]}, "in_HSE06": {"both_charges_can_be_the_lowest": true, "note": "The two charges differ in their bonds, so the distortion and any relaxation energy include that rebonding, which may have a barrier.", "from the edges of 4H-SiC, eV": {"over_valence": 2.7, "under_conduction": 0.43}, "from the edges of amorphous SiO₂, eV": {"over_valence": 5.04, "under_conduction": 2.44}, "at the fixed atoms of charge 0": {"vertical_level_eV": 3.16, "relaxation_energy_eV": 0.45}, "at the fixed atoms of charge −1": {"vertical_level_eV": 1.91, "relaxation_energy_eV": 0.79}, "eV in a cell of twice the area": 2.69}}, {"charges": "−1/−2", "eV": {"HSE06": 2.97, "HISS": 3.42, "TASK": 2.65, "r²SCAN": 2.59}, "against 4H-SiC": {"in the gap": ["HSE06", "HISS", "TASK", "r²SCAN"]}, "in_HSE06": {"both_charges_can_be_the_lowest": true, "mass_weighted_distortion_angstrom_root_u": 9.4, "note": "The two charges differ in their bonds, so the distortion and any relaxation energy include that rebonding, which may have a barrier.", "from the edges of 4H-SiC, eV": {"over_valence": 2.97, "under_conduction": 0.16}, "from the edges of amorphous SiO₂, eV": {"over_valence": 5.31, "under_conduction": 2.17}, "at the fixed atoms of charge −1": {"vertical_level_eV": 3.65, "relaxation_energy_eV": 0.68}, "at the fixed atoms of charge −2": {"vertical_level_eV": 2.3, "relaxation_energy_eV": 0.67}, "eV in a cell of twice the area": 2.85}}], "U = E(q+1) + E(q−1) − 2E(q), in eV, by q": {"+1": {"HSE06": 0.75, "HISS": 0.78, "TASK": 0.66, "r²SCAN": 0.69}, "0": {"HSE06": 1.21, "HISS": 1.51, "TASK": 1.2, "r²SCAN": 1.29}, "−1": {"HSE06": 0.27, "HISS": 0.25, "TASK": 0.17, "r²SCAN": 0.19}}, "charge_states": [{"charge": "+2", "formation_energy_eV": {"HSE06": 4.18, "HISS": 3.86, "r²SCAN": 4.72}, "in_HSE06": {"net_spin_moment_mu_B": 0, "atoms": [{"atom": "C284", "bonds_angstrom": {"C70": 1.252, "Si55": 1.891, "Si84": 1.91}, "bond_angles_degrees": [110.3, 116.8, 132.8], "iao_charge": -0.29}, {"atom": "Si55", "bonds_angstrom": {"C39": 1.83, "C37": 1.842, "C40": 1.846, "C284": 1.891}, "bond_angles_degrees": [94.3, 105.0, 105.9, 113.5, 117.1, 117.5], "iao_charge": 1.09, "iao_charge_in_the_clean_stack": 1.05}, {"atom": "C70", "bonds_angstrom": {"C284": 1.252, "Si85": 1.88, "Si82": 1.893}, "bond_angles_degrees": [108.2, 112.8, 138.9], "iao_charge": -0.28, "iao_charge_in_the_clean_stack": -1.07}, {"atom": "Si84", "bonds_angstrom": {"C75": 1.832, "C61": 1.832, "C99": 1.844, "C284": 1.91}, "bond_angles_degrees": [95.2, 96.1, 112.9, 115.1, 116.2, 117.2], "iao_charge": 1.11, "iao_charge_in_the_clean_stack": 1.07}], "new_bonds_angstrom": {"Si55–C284": 1.89, "C70–C284": 1.25, "Si84–C284": 1.91}, "broken_bonds_angstrom": {"Si55–C70": 2.7, "C70–Si84": 2.62}, "largest_move_of_a_host_atom_angstrom": {"within 5 Å": 0.68, "beyond": 0.1}, "localised_orbitals": [{"eV": 1.18, "spin": "both", "filling": 0.0, "share_on_the_near_atoms": 0.79, "largest_shares": {"C284": 0.4, "C70": 0.12}}, {"eV": 1.35, "spin": "both", "filling": 0.0, "share_on_the_near_atoms": 0.76, "largest_shares": {"C70": 0.4, "C284": 0.12, "Si84": 0.06}}], "included_correction_for_periodic_images_eV": 0.3, "near_atoms_angstrom": {"C284": [-0.09, 0.07, 0.03], "C70": [-0.78, 0.79, 0.8], "Si84": [1.08, -1.05, 1.05], "Si55": [-0.33, 0.33, -1.82], "C39": [0.95, -0.89, -2.3], "Si82": [-2.39, -0.12, 1.18], "C75": [0.47, -2.62, 0.34], "C61": [2.64, -0.36, 0.36], "Si85": [0.04, 2.44, 1.17], "C40": [0.04, 2.11, -2.11], "C37": [-2.09, -0.12, -2.17], "Si46": [2.63, -0.38, -1.55], "Si60": [0.49, -2.6, -1.59], "C99": [0.88, -0.84, 2.87], "C64": [-2.53, -1.8, 0.4], "C73": [1.72, 2.61, 0.42], "Si89": [-1.25, -3.04, 1.03]}}, "change of HSE06's formation energy in a cell of twice the area, eV": 0.03, "higher_forms_without_the_electronic_search": {"r²SCAN": [{"eV_higher": 0.08, "net_spin_moment_mu_B": 0, "new_bonds_angstrom": {"C70–C284": 1.26, "Si84–C284": 1.89, "Si85–C284": 1.87}, "broken_bonds_angstrom": {"C70–Si84": 2.56, "C70–Si85": 2.62}}, {"eV_higher": 0.15, "net_spin_moment_mu_B": 0, "new_bonds_angstrom": {"C71–C284": 1.26, "Si83–C284": 1.87, "Si85–C284": 1.87}, "broken_bonds_angstrom": {"C71–Si83": 2.59, "C71–Si85": 2.58}}, {"eV_higher": 0.68, "net_spin_moment_mu_B": 0, "new_bonds_angstrom": {"C38–Si83": 2.07, "C65–C284": 1.47, "Si83–C284": 1.74, "C98–C284": 1.46}, "broken_bonds_angstrom": {"C65–Si83": 2.44, "Si83–C98": 2.77}}, {"eV_higher": 1.73, "net_spin_moment_mu_B": 0, "new_bonds_angstrom": {"Si50–C284": 2.16, "Si55–C284": 2.16, "C65–C284": 1.53, "C70–C284": 1.52, "Si82–C284": 2.04}}, {"eV_higher": 1.78, "net_spin_moment_mu_B": 0, "new_bonds_angstrom": {"Si50–C284": 2.14, "Si56–C284": 2.15, "C65–C284": 1.52, "C71–C284": 1.54, "Si83–C284": 2.05}}]}}, {"charge": "+1", "formation_energy_eV": {"HSE06": 4.93, "HISS": 4.74, "r²SCAN": 5.14}, "in_HSE06": {"net_spin_moment_mu_B": 1, "atoms": [{"atom": "C284", "bonds_angstrom": {"C70": 1.303, "Si55": 1.824, "Si84": 1.837}, "bond_angles_degrees": [111.3, 113.4, 135.3], "iao_charge": -0.52}, {"atom": "Si55", "bonds_angstrom": {"C284": 1.824, "C39": 1.843, "C40": 1.853, "C37": 1.869}, "bond_angles_degrees": [94.3, 108.0, 108.2, 111.2, 114.5, 118.6], "iao_charge": 1.08, "iao_charge_in_the_clean_stack": 1.05}, {"atom": "C70", "bonds_angstrom": {"C284": 1.303, "Si85": 1.83, "Si82": 1.832}, "bond_angles_degrees": [110.4, 111.7, 137.9], "iao_charge": -0.38, "iao_charge_in_the_clean_stack": -1.07}, {"atom": "Si84", "bonds_angstrom": {"C75": 1.831, "C284": 1.837, "C61": 1.851, "C99": 1.869}, "bond_angles_degrees": [95.2, 99.9, 112.6, 114.3, 115.2, 117.2], "iao_charge": 1.1, "iao_charge_in_the_clean_stack": 1.07}], "new_bonds_angstrom": {"Si55–C284": 1.82, "C70–C284": 1.3, "Si84–C284": 1.84}, "broken_bonds_angstrom": {"Si55–C70": 2.63, "C70–Si84": 2.61}, "largest_move_of_a_host_atom_angstrom": {"within 5 Å": 0.67, "beyond": 0.11}, "hirshfeld_spins": {"C284": 0.38, "C70": 0.17, "Si55": 0.06}, "hyperfine_couplings_MHz": [{"atom": "C284", "isotope": "C-13", "isotropic": 31.9, "principal_values": [-18.5, -16.6, 130.9]}, {"atom": "Si82", "isotope": "Si-29", "isotropic": -72.6, "principal_values": [-87.8, -65.4, -64.7]}, {"atom": "Si85", "isotope": "Si-29", "isotropic": -68.5, "principal_values": [-84.0, -61.0, -60.3]}, {"atom": "C70", "isotope": "C-13", "isotropic": -6.0, "principal_values": [-36.2, -23.7, 41.8]}], "localised_orbitals": [{"eV": 0.34, "spin": "up", "filling": 1.0, "share_on_the_near_atoms": 0.78, "largest_shares": {"C284": 0.34, "C70": 0.18}}, {"eV": 1.88, "spin": "up", "filling": 0.0, "share_on_the_near_atoms": 0.76, "largest_shares": {"C70": 0.36, "C284": 0.17}}, {"eV": 2.09, "spin": "down", "filling": 0.0, "share_on_the_near_atoms": 0.75, "largest_shares": {"C70": 0.4, "C284": 0.11}}, {"eV": 2.36, "spin": "down", "filling": 0.0, "share_on_the_near_atoms": 0.77, "largest_shares": {"C284": 0.38, "C70": 0.09}}], "included_correction_for_periodic_images_eV": 0.07, "near_atoms_angstrom": {"C284": [-0.01, 0.07, 0.01], "C70": [-0.78, 0.79, 0.78], "Si84": [1.05, -1.06, 1.0], "Si55": [-0.29, 0.35, -1.77], "Si82": [-2.33, -0.09, 1.2], "C39": [0.96, -0.89, -2.3], "Si85": [-0.01, 2.41, 1.12], "C61": [2.65, -0.39, 0.37], "C75": [0.49, -2.67, 0.34], "C37": [-2.06, -0.1, -2.16], "C40": [0.04, 2.14, -2.12], "Si46": [2.63, -0.38, -1.54], "Si60": [0.5, -2.59, -1.58], "C99": [0.87, -0.85, 2.85], "C64": [-2.51, -1.78, 0.42], "C73": [1.71, 2.61, 0.42], "Si89": [-1.24, -3.03, 1.03]}}, "change of HSE06's formation energy in a cell of twice the area, eV": 0.01, "higher_forms_without_the_electronic_search": {"r²SCAN": [{"eV_higher": 0.12, "net_spin_moment_mu_B": 1, "new_bonds_angstrom": {"Si55–C284": 1.82, "C70–C284": 1.31, "Si85–C284": 1.84}, "broken_bonds_angstrom": {"Si55–C70": 2.66, "C70–Si85": 2.59}}, {"eV_higher": 0.2, "net_spin_moment_mu_B": 1, "new_bonds_angstrom": {"Si56–C284": 1.82, "C71–C284": 1.31, "Si85–C284": 1.82}, "broken_bonds_angstrom": {"Si56–C71": 2.62, "C71–Si85": 2.62}}, {"eV_higher": 1.03, "net_spin_moment_mu_B": 1, "new_bonds_angstrom": {"C38–Si83": 2.19, "C65–C284": 1.53, "Si83–C284": 1.71, "C98–C284": 1.51}, "broken_bonds_angstrom": {"C65–Si83": 2.45, "Si83–C98": 2.75}}, {"eV_higher": 1.96, "net_spin_moment_mu_B": 1, "new_bonds_angstrom": {"Si50–C284": 2.04, "Si55–C284": 2.09, "C65–C284": 1.58, "C70–C284": 1.59, "Si82–C284": 1.94}}]}}, {"charge": "0", "formation_energy_eV": {"HSE06": 6.42, "HISS": 6.41, "r²SCAN": 6.25}, "in_HSE06": {"net_spin_moment_mu_B": 2, "atoms": [{"atom": "C284", "bonds_angstrom": {"C70": 1.36, "Si55": 1.778, "Si84": 1.779}, "bond_angles_degrees": [107.7, 114.9, 137.4], "iao_charge": -0.62}, {"atom": "C70", "bonds_angstrom": {"C284": 1.36, "Si85": 1.781, "Si82": 1.783}, "bond_angles_degrees": [110.1, 112.2, 137.1], "iao_charge": -0.64, "iao_charge_in_the_clean_stack": -1.07}, {"atom": "Si55", "bonds_angstrom": {"C284": 1.778, "C39": 1.857, "C37": 1.875, "C40": 1.879}, "bond_angles_degrees": [94.7, 109.3, 109.5, 110.7, 115.5, 116.2], "iao_charge": 1.07, "iao_charge_in_the_clean_stack": 1.05}, {"atom": "Si84", "bonds_angstrom": {"C284": 1.779, "C61": 1.85, "C75": 1.85, "C99": 1.887}, "bond_angles_degrees": [98.4, 98.7, 112.5, 113.4, 115.2, 117.0], "iao_charge": 1.08, "iao_charge_in_the_clean_stack": 1.07}], "new_bonds_angstrom": {"Si55–C284": 1.78, "C70–C284": 1.36, "Si84–C284": 1.78}, "broken_bonds_angstrom": {"Si55–C70": 2.55, "C70–Si84": 2.65}, "largest_move_of_a_host_atom_angstrom": {"within 5 Å": 0.68, "beyond": 0.13}, "hirshfeld_spins": {"C70": 0.54, "C284": 0.53, "Si55": 0.12, "Si84": 0.1}, "hyperfine_couplings_MHz": [{"atom": "C70", "isotope": "C-13", "isotropic": 18.0, "principal_values": [-14.9, -2.3, 71.1]}, {"atom": "C284", "isotope": "C-13", "isotropic": 12.0, "principal_values": [-19.5, -6.5, 62.1]}, {"atom": "Si84", "isotope": "Si-29", "isotropic": -46.3, "principal_values": [-56.3, -41.6, -41.2]}, {"atom": "Si55", "isotope": "Si-29", "isotropic": -44.4, "principal_values": [-51.3, -42.1, -39.9]}], "localised_orbitals": [{"eV": 1.0, "spin": "up", "filling": 1.0, "share_on_the_near_atoms": 0.8, "largest_shares": {"C284": 0.41, "C70": 0.11}}, {"eV": 1.15, "spin": "up", "filling": 1.0, "share_on_the_near_atoms": 0.75, "largest_shares": {"C70": 0.42, "C284": 0.12}}, {"eV": 3.09, "spin": "down", "filling": 0.0, "share_on_the_near_atoms": 0.7, "largest_shares": {"C284": 0.33, "C70": 0.07, "Si55": 0.05}}, {"eV": 3.35, "spin": "down", "filling": 0.0, "share_on_the_near_atoms": 0.61, "largest_shares": {"C70": 0.32, "C284": 0.07}}], "included_correction_for_periodic_images_eV": 0.0, "near_atoms_angstrom": {"C284": [0.0, 0.0, 0.0], "C70": [-0.82, 0.82, 0.71], "Si55": [-0.3, 0.3, -1.73], "Si84": [1.07, -1.03, 0.98], "Si82": [-2.32, -0.04, 1.14], "Si85": [-0.03, 2.36, 1.14], "C39": [0.97, -0.91, -2.32], "C75": [0.51, -2.68, 0.35], "C61": [2.7, -0.4, 0.37], "C40": [0.03, 2.11, -2.11], "C37": [-2.08, -0.11, -2.17], "Si46": [2.63, -0.39, -1.53], "Si60": [0.5, -2.6, -1.57], "C99": [0.88, -0.84, 2.85], "C64": [-2.51, -1.77, 0.41], "C73": [1.7, 2.59, 0.43], "Si89": [-1.23, -3.01, 1.02]}}, "change of HSE06's formation energy in a cell of twice the area, eV": 0.01, "higher_forms_without_the_electronic_search": {"r²SCAN": [{"eV_higher": 0.12, "net_spin_moment_mu_B": 2, "new_bonds_angstrom": {"Si50–C284": 1.78, "C65–C284": 1.36, "Si82–C284": 1.78}, "broken_bonds_angstrom": {"Si50–C65": 2.54, "C65–Si82": 2.65}}, {"eV_higher": 0.23, "net_spin_moment_mu_B": 2, "new_bonds_angstrom": {"C70–C284": 1.36, "Si84–C284": 1.78, "Si85–C284": 1.78}, "broken_bonds_angstrom": {"C70–Si84": 2.57, "C70–Si85": 2.61}}, {"eV_higher": 0.42, "net_spin_moment_mu_B": 0, "new_bonds_angstrom": {"Si55–C284": 1.77, "C70–C284": 1.34, "Si84–C284": 1.78}, "broken_bonds_angstrom": {"Si55–C70": 2.54, "C70–Si84": 2.62}}, {"eV_higher": 0.56, "net_spin_moment_mu_B": 0, "new_bonds_angstrom": {"Si55–C284": 1.77, "C70–C284": 1.35, "Si85–C284": 1.79}, "broken_bonds_angstrom": {"Si55–C70": 2.59, "C70–Si85": 2.59}}, {"eV_higher": 0.61, "net_spin_moment_mu_B": 0, "new_bonds_angstrom": {"Si55–C284": 1.95, "C70–C284": 1.36, "Si82–C284": 1.96, "Si85–C284": 1.8}, "broken_bonds_angstrom": {"C70–Si85": 2.83}}, {"eV_higher": 0.7, "net_spin_moment_mu_B": 0, "new_bonds_angstrom": {"Si55–C284": 1.84, "C70–C284": 1.38, "Si82–C284": 1.91, "Si84–C284": 1.84}, "broken_bonds_angstrom": {"Si55–C70": 2.66, "C70–Si84": 2.64}}, {"eV_higher": 0.77, "net_spin_moment_mu_B": 0, "new_bonds_angstrom": {"Si56–C284": 1.87, "C71–C284": 1.36, "Si83–C284": 2.15, "Si85–C284": 1.78}, "broken_bonds_angstrom": {"C71–Si85": 2.84}}]}}, {"charge": "−1", "formation_energy_eV": {"HSE06": 9.12, "HISS": 9.58, "r²SCAN": 8.64}, "in_HSE06": {"net_spin_moment_mu_B": 1, "atoms": [{"atom": "C284", "bonds_angstrom": {"C70": 1.406, "Si84": 1.736, "Si55": 1.772}, "bond_angles_degrees": [83.1, 136.5, 139.9], "iao_charge": -0.68}, {"atom": "C70", "bonds_angstrom": {"C284": 1.406, "Si82": 1.771, "Si85": 1.778}, "bond_angles_degrees": [102.1, 107.1, 127.3], "iao_charge": -0.92, "iao_charge_in_the_clean_stack": -1.07}, {"atom": "Si84", "bonds_angstrom": {"C284": 1.736, "C75": 1.858, "C61": 1.859, "C99": 1.878}, "bond_angles_degrees": [96.5, 99.6, 113.7, 114.2, 115.2, 115.5], "iao_charge": 1.05, "iao_charge_in_the_clean_stack": 1.07}], "new_bonds_angstrom": {"Si55–C284": 1.77, "C70–C284": 1.41, "Si84–C284": 1.74}, "broken_bonds_angstrom": {"C70–Si84": 2.92}, "largest_move_of_a_host_atom_angstrom": {"within 5 Å": 0.8, "beyond": 0.12}, "hirshfeld_spins": {"C284": 0.41, "C70": 0.11, "Si55": 0.06}, "hyperfine_couplings_MHz": [{"atom": "Si85", "isotope": "Si-29", "isotropic": -129.1, "principal_values": [-144.9, -121.8, -120.5]}, {"atom": "C284", "isotope": "C-13", "isotropic": 40.5, "principal_values": [-12.1, -10.9, 144.6]}, {"atom": "Si82", "isotope": "Si-29", "isotropic": -106.8, "principal_values": [-122.1, -99.5, -98.8]}, {"atom": "Si84", "isotope": "Si-29", "isotropic": 30.7, "principal_values": [29.8, 30.1, 32.1]}], "localised_orbitals": [{"eV": 1.72, "spin": "up", "filling": 1.0, "share_on_the_near_atoms": 0.8, "largest_shares": {"C284": 0.38, "C70": 0.14}}, {"eV": 1.91, "spin": "up", "filling": 1.0, "share_on_the_near_atoms": 0.76, "largest_shares": {"C70": 0.33, "C284": 0.14, "Si55": 0.06, "C39": 0.06}}, {"eV": 2.01, "spin": "down", "filling": 1.0, "share_on_the_near_atoms": 0.75, "largest_shares": {"C70": 0.33, "C284": 0.13, "Si55": 0.07, "C39": 0.06}}, {"eV": 3.62, "spin": "down", "filling": 0.0, "share_on_the_near_atoms": 0.66, "largest_shares": {"C284": 0.3, "C70": 0.07, "Si55": 0.05}}], "included_correction_for_periodic_images_eV": 0.08, "near_atoms_angstrom": {"C284": [0.07, 0.03, 0.1], "C70": [-0.97, 0.94, 0.35], "Si55": [-0.34, 0.36, -1.59], "Si84": [1.08, -1.03, 1.04], "Si82": [-2.29, 0.02, 1.09], "Si85": [-0.1, 2.32, 1.06], "C39": [0.94, -0.89, -2.31], "C75": [0.52, -2.67, 0.36], "C61": [2.7, -0.41, 0.38], "C37": [-2.07, -0.12, -2.16], "C40": [0.05, 2.13, -2.11], "Si46": [2.6, -0.39, -1.52], "Si60": [0.5, -2.57, -1.57], "C64": [-2.51, -1.75, 0.41], "C73": [1.68, 2.59, 0.43], "C99": [0.9, -0.86, 2.9], "Si89": [-1.23, -2.99, 1.01]}}, "change of HSE06's formation energy in a cell of twice the area, eV": 0.0, "higher_forms_without_the_electronic_search": {"HSE06": [{"eV_higher": 0.1, "net_spin_moment_mu_B": 1, "new_bonds_angstrom": {"Si55–C284": 1.72, "C70–C284": 1.4, "Si84–C284": 1.74}, "broken_bonds_angstrom": {"Si55–C70": 2.51, "C70–Si84": 2.64}}], "r²SCAN": [{"eV_higher": 0.05, "net_spin_moment_mu_B": 1, "new_bonds_angstrom": {"Si55–C284": 1.72, "C70–C284": 1.4, "Si84–C284": 1.74}, "broken_bonds_angstrom": {"Si55–C70": 2.54, "C70–Si84": 2.61}}, {"eV_higher": 0.2, "net_spin_moment_mu_B": 1, "new_bonds_angstrom": {"Si55–C284": 1.89, "C70–C284": 1.42, "Si84–C284": 1.94, "Si85–C284": 1.76}, "broken_bonds_angstrom": {"C70–Si85": 2.85}}, {"eV_higher": 0.27, "net_spin_moment_mu_B": 1, "new_bonds_angstrom": {"Si56–C284": 1.85, "C71–C284": 1.43, "Si83–C284": 2.01, "Si85–C284": 1.74}, "broken_bonds_angstrom": {"C71–Si85": 2.86}}, {"eV_higher": 0.31, "net_spin_moment_mu_B": 1, "new_bonds_angstrom": {"C70–C284": 1.4, "Si82–C284": 1.76, "Si84–C284": 1.76}, "broken_bonds_angstrom": {"C70–Si82": 2.62, "C70–Si84": 2.57}}]}}, {"charge": "−2", "formation_energy_eV": {"HSE06": 12.1, "HISS": 13.01, "r²SCAN": 11.23}, "in_HSE06": {"net_spin_moment_mu_B": 0, "atoms": [{"atom": "C284", "bonds_angstrom": {"Si84": 1.793, "Si82": 1.794, "Si55": 1.897, "Si85": 1.949}, "bond_angles_degrees": [95.0, 104.9, 106.7, 112.5, 112.7, 121.0], "iao_charge": -1.08}, {"atom": "C40", "bonds_angstrom": {"C70": 1.462, "Si25": 1.762, "Si56": 1.8, "Si58": 1.853}, "bond_angles_degrees": [70.0, 90.2, 117.8, 118.5, 121.0, 125.3], "iao_charge": -0.92, "iao_charge_in_the_clean_stack": -1.08}, {"atom": "Si55", "bonds_angstrom": {"C70": 1.697, "C39": 1.868, "C37": 1.871, "C284": 1.897}, "bond_angles_degrees": [84.0, 107.3, 113.1, 114.6, 115.8, 118.4], "iao_charge": 1.03, "iao_charge_in_the_clean_stack": 1.05}, {"atom": "C70", "bonds_angstrom": {"C40": 1.462, "Si55": 1.697, "Si85": 1.912, "Si58": 1.928}, "bond_angles_degrees": [64.6, 91.9, 103.4, 125.3, 127.3, 138.6], "iao_charge": -0.98, "iao_charge_in_the_clean_stack": -1.07}, {"atom": "Si82", "bonds_angstrom": {"C284": 1.794, "C64": 1.877, "C97": 1.878, "C65": 1.893}, "bond_angles_degrees": [105.1, 107.0, 109.5, 110.0, 112.5, 112.6], "iao_charge": 1.08, "iao_charge_in_the_clean_stack": 1.07}, {"atom": "Si84", "bonds_angstrom": {"C284": 1.793, "C99": 1.87, "C75": 1.879, "C61": 1.894}, "bond_angles_degrees": [105.6, 106.1, 109.5, 110.3, 112.3, 112.9], "iao_charge": 1.08, "iao_charge_in_the_clean_stack": 1.07}], "new_bonds_angstrom": {"C40–C70": 1.46, "Si55–C284": 1.9, "Si58–C70": 1.93, "Si82–C284": 1.79, "Si84–C284": 1.79, "Si85–C284": 1.95}, "broken_bonds_angstrom": {"C40–Si55": 2.83, "C70–Si82": 3.7, "C70–Si84": 3.55}, "largest_move_of_a_host_atom_angstrom": {"within 5 Å": 2.13, "beyond": 0.21}, "localised_orbitals": [{"eV": 1.75, "spin": "both", "filling": 1.0, "share_on_the_near_atoms": 0.46, "largest_shares": {"C70": 0.25, "C40": 0.14, "Si55": 0.06, "Si85": 0.05}}, {"eV": 2.44, "spin": "both", "filling": 1.0, "share_on_the_near_atoms": 0.43, "largest_shares": {"C70": 0.3, "C40": 0.14, "Si58": 0.06, "C33": 0.05}}], "included_correction_for_periodic_images_eV": 0.28, "near_atoms_angstrom": {"C284": [-0.44, 0.14, 0.56], "Si55": [-0.45, 0.05, -1.34], "Si84": [0.9, -0.93, 1.07], "C70": [0.1, 1.65, -1.24], "Si85": [0.04, 2.03, 0.63], "Si82": [-2.13, -0.16, 1.09], "C39": [0.89, -0.95, -2.18], "C61": [2.58, -0.36, 0.41], "C75": [0.48, -2.63, 0.38], "Si46": [2.55, -0.33, -1.49], "C37": [-2.13, -0.16, -2.14], "Si60": [0.48, -2.63, -1.54], "C64": [-2.56, -1.85, 0.41], "C99": [0.91, -0.89, 2.94], "C73": [1.84, 2.67, 0.44], "Si89": [-1.25, -3.06, 1.02], "Si58": [1.75, 2.62, -1.45], "C40": [0.11, 2.65, -2.31], "C65": [-3.34, 1.12, 0.42], "C97": [-2.12, -0.12, 2.97], "Si56": [-1.25, 3.52, -1.51], "Si25": [-0.02, 2.3, -4.03]}}, "change of HSE06's formation energy in a cell of twice the area, eV": -0.13, "higher_forms_without_the_electronic_search": {"HSE06": [{"eV_higher": 0.15, "net_spin_moment_mu_B": 0, "new_bonds_angstrom": {"Si55–C284": 1.86, "C70–C284": 1.51, "Si84–C284": 1.72, "Si85–C284": 1.9}, "broken_bonds_angstrom": {"C70–Si84": 2.89}}], "r²SCAN": [{"eV_higher": 0.18, "net_spin_moment_mu_B": 0, "new_bonds_angstrom": {"Si55–C284": 1.86, "C70–C284": 1.5, "Si84–C284": 1.72, "Si85–C284": 1.9}, "broken_bonds_angstrom": {"C70–Si84": 2.89}}, {"eV_higher": 0.22, "net_spin_moment_mu_B": 0, "new_bonds_angstrom": {"Si55–C284": 1.85, "C70–C284": 1.5, "Si82–C284": 1.9, "Si84–C284": 1.72}, "broken_bonds_angstrom": {"C70–Si84": 2.9}}, {"eV_higher": 0.34, "net_spin_moment_mu_B": 0, "new_bonds_angstrom": {"Si56–C284": 1.85, "C71–C284": 1.51, "Si85–C284": 1.72, "Si88–C284": 1.88}, "broken_bonds_angstrom": {"C71–Si85": 2.88}}]}}], "to_add_to_HSE06's_formation_energies_eV": {"with C from 4H-SiC that is in equilibrium with the element Si": 0.55}, "agreement_of_the_functionals": {"formation_energies_of_one_sign": "5 of 5"}, "run_times": ["r²SCAN relaxation in our DFT code, 60 runs (283 to 284 atoms): 42 to 536 s each on 16 vCPUs (AMD EPYC, AMD EPYC 9755, Intel Xeon, Intel Xeon 6975P-C, Intel Xeon Platinum 8259CL).", "search of the defect's forms with the learned potential PET-MAD, 2 runs (284 atoms): 852 to 899 s each on 16 vCPUs (AMD EPYC).", "r²SCAN single point with a search for lower states in our DFT code, 7 runs (283 to 284 atoms): 96 to 690 s each on 16 vCPUs (AMD EPYC, Intel Xeon).", "r²SCAN rough single points on the proposed forms in our DFT code, 8 runs (284 atoms): 49 to 258 s each on 16 vCPUs (AMD EPYC, AMD EPYC 9755, Intel Xeon, Intel Xeon 6975P-C).", "relaxations with a learned potential, and not DFT, 10 runs (284 atoms): 8 to 14 s each on one shared H100.", "HSE06 relaxation in our DFT code, 8 runs (283 to 284 atoms): 201 to 753 s each on 16 vCPUs (AMD EPYC, Intel Xeon).", "HSE06 single point with a search for lower states in our DFT code, 9 runs (283 to 284 atoms): 32 to 85 s each on one H100.", "HSE06 single point with a search for lower states in our DFT code, 5 runs (284 atoms): 500 to 1,150 s each on 32 vCPUs (AMD EPYC, Intel Xeon).", "HISS single point with a search for lower states in our DFT code, 5 runs (284 atoms): 47 to 76 s each on one H100.", "HISS single point with a search for lower states in our DFT code (283 atoms): 56 s on one H200.", "TASK single point with a search for lower states in our DFT code, 5 runs (284 atoms): 12 to 27 s each on one H100.", "TASK single point with a search for lower states in our DFT code (283 atoms): 86 s on 16 vCPUs (AMD EPYC).", "r²SCAN relaxation in our DFT code (283 atoms): 11 s on one H100.", "HSE06 relaxation in our DFT code (566 atoms): 36 s on one H200.", "HSE06 relaxation in our DFT code, 5 runs (567 atoms): 34 to 118 s each on one H100."]}